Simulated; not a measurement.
{"formula": "Cu2GaAlTe4", "space_group": "I-4", "property": "point defect", "of": {"defect": "Al vacancy"}, "method": {"name": "HSE06 supercell at one k-point, with the atoms held where r²SCAN+rVV10 left them after a search in PBEsol, and corrected for its size", "program": "VASP 6.6.1, with our DFT code for the band gap and the permittivities, and pydefect 0.10.1 for the correction", "known_error": "This sort of defect wasn't checked systematically, but donors' levels deeper than 0.1 eV were 0.3 eV from measured ones on average, and anion vacancies' 0.5 eV."}, "notes": ["Charges from +1 to −3 were calculated, in a supercell of 48 atoms whose images lie 11.2 Å apart. There, at one mean-value k-point, away from Γ, VASP relaxed 26 defect structures with PBEsol, and then, with r²SCAN+rVV10, the best at each charge that the defect held. A relaxation stops, often at its first step in the second functional, once it is predicted to gain under 4 meV more in the first or 8 meV in the second, and that gain is counted. One that runs out of steps may have up to 50 meV left. The size correction (after Kumagai and Oba) uses a static permittivity of 11.4 to 12.0 by axis.", "At a charge of −1 or above, the vacancy's holes can bond the anions around it in many ways. So further starting structures brought those anions together, or moved one towards the empty site. The most promising new structures, if any, were also relaxed in r²SCAN+rVV10, and count where it finds them clearly lower. A still lower one isn't ruled out.", "The remaining notes are on the crystal's structure and ground state.", "r²SCAN+rVV10 puts Cu's and Ag's filled d levels too high, so such a compound's gap is typically 0.6 to 1.1 eV too narrow, and can close.", "With spin–orbit coupling a gap in r²SCAN+rVV10 is usually too narrow, so it needn't be nearer the real one than the gap without."], "caution": "Some of these results are doubtful; see the notes after them.", "structure": {"cell": {"a": 6.009, "c": 11.95}, "sites": [["Cu", "2a", 0, 0, 0], ["Cu", "2c", 0, 0.5, 0.25], ["Ga", "2b", 0, 0, 0.5], ["Al", "2d", 0, 0.5, 0.75], ["Te", "8g", 0.2395, 0.2497, 0.1253]], "relaxed_in": "r²SCAN+rVV10", "starting_structure": "a calculated one from the Open Quantum Materials Database"}, "values": {"host_band_gap_eV": 1.59, "stable_charges": [0, -1, -2, -3], "transition_levels": [{"charges": "0/-1", "above_valence_band_eV": null, "below_conduction_band_eV": null}, {"charges": "-1/-2", "above_valence_band_eV": null, "below_conduction_band_eV": null}, {"charges": "-2/-3", "above_valence_band_eV": null, "below_conduction_band_eV": null}]}, "ground_state": {"method": "r²SCAN+rVV10", "program": "our DFT code", "energy_above_hull_meV_per_atom": 1, "magnetic_order": "none"}, "notes_on_the_results": {"notes": ["VASP then ran HSE06 on five of the defect's structures and on the perfect cell, with the atoms held. Those are the states that were stable in r²SCAN or might become so, and the hybrid hasn't tested any other charge. The valence-band top is the perfect cell's highest level, moved by r²SCAN's step from its k-point to the true top, and the gap of 1.6 eV is HSE06's by our DFT code. These values leave out spin–orbit coupling, which narrows the ground state's gap by 0.16 eV.", "A carrier is widely spread in the hybrid. In so small a cell its exchange with itself and the size correction then make its level too deep, so that isn't settled. In our tests such acceptors came out 0.15 to 0.35 eV deeper than measured.", "As the Fermi level rises through the gap, the defect's charge goes from 0 to −1, then −2, then −3. (0/−1) isn't settled, and came out 0.25 eV above the valence-band top and 1.34 eV below the conduction-band bottom. (−1/−2) isn't settled, and came out 0.51 eV above the valence-band top and 1.08 eV below the conduction-band bottom. (−2/−3) isn't settled, and came out 0.95 eV above the valence-band top and 0.64 eV below the conduction-band bottom. No positive state was found to be stable in the gap (though the crossing (+1/0) lies only 0.14 eV inside the valence band).", "Counting from the valence-band top, the study from r²SCAN+rVV10's energies, in the same gap, has (0/−1) at 0.06 eV; (−1/−2) at 0.39 eV; (−2/−3) at 0.73 eV.", "At a charge of −3, its 4 nearest Te (at first 2.63 Å away) move about 0.2 Å inwards. At a charge of −2, with one unpaired electron and 34% of the atoms' spin on two Te, its 4 nearest Te (at first 2.63 Å away) move about 0.2 Å inwards. At a charge of −1, its 4 nearest Te (at first 2.63 Å away) move about 0.2 Å inwards. At a charge of 0, with one unpaired electron, its 4 nearest Te (at first 2.63 Å away) move about 0.2 Å inwards.", "At a charge of 0, −1 and −2 a carrier has a wide orbital, which in so small a cell gains up to 0.10 eV too much by exchange with itself, so it may be bound that much less.", "In r²SCAN another spin lay about as low at a charge of −1. The hybrid wasn't run with that spin, so such a charge may be more stable than it seems here."]}, "run_times": {"this_property": ["Our DFT code, r²SCAN single point, 2 runs (8 atoms): 13 s (4×4×4 k-mesh) and 22 s (200 k-points) on 4 vCPUs.", "Our DFT code, r²SCAN single point with band energies, 3 runs (8 atoms): from 12 s (5×5×5 k-mesh, bands at 4 k-points) to 27 s (4×4×4 k-mesh, bands at 62 k-points) on 4 vCPUs (AMD EPYC), summing to 55 s.", "Our DFT code, HSE06 single point with band energies (8 atoms, 75 k-points, bands at 4 k-points): 96 s on 16 vCPUs (AMD EPYC).", "Our DFT code, r²SCAN DFPT Γ-point phonons, permittivity and Born charges with their ground state (8 atoms, 5×5×5 k-mesh, 8×8×8 k-mesh for the density and further k-points of its own for the field's response): 89 s on 16 vCPUs (AMD EPYC).", "pydefect, finite-size charge corrections, 30 runs: 2 to 10 s each on 4 vCPUs, summing to 93 s.", "Its runs, timed or not, include those on the perfect crystal, and the semilocal search for the defect's structures."]}}